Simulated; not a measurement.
{"material": "amorphous SiO₂/largely crystalline HfO₂ with an oxide layer of 50% Dy and 50% Sn", "family": "dipole layers between amorphous silica and largely crystalline hafnia", "design": {"dopant": "Sn", "codopant": "Dy", "share": 50}, "added_cations_1e14_per_cm2": {"Dy": 3.63, "Sn": 3.63}, "method": "Learned potentials made this structure. NEP89 quenched the two films, and PET-MAD relaxed them, and then, with every mass set to 25 u, melted the middle of the stack at 5000 K, held it at 3200 K for 4.5 ps, cooled it to 1400 K in 9 ps and then to 100 K, and relaxed it. r²SCAN in our DFT code at 500 eV (PAW, Γ point, dipole correction) then relaxed it for up to 12 steps, towards 0.12 eV/Å. Atoms tagged 0 stayed where the potentials put them, and those tagged 2 moved as one body. The undoped stacks' and crystalline oxides' values were calculated beforehand in our DFT code, with the same PAW files. A threshold shift is the vacuum step of a blank, which is the same stack with a layer of HfO₂, less this stack's. The learned potential is poor for open 4f shells, so it melted Y in place of Dy, and only the DFT relaxation tells the two apart. There Dy is trivalent, with its 4f electrons held in the core, so their levels are left out of the gap.", "check_against_measurements": "This method missed its check: for six elements, differences between mean shifts were 0.32 V off, where 0.25 was allowed and predicting no change gives 0.44. That supports a large change's direction, and not its size. The other quantities are unchecked. Measured with Dy alone, in other stacks: about −0.25 V from a 1 nm cap, of which an unknown share reached the interface (Van Elshocht et al., Journal of Vacuum Science and Technology B 27, 209, 2009). No measured shift was compared for Sn.", "limits": "There is no silicon channel, gate metal or fixed charge, and the layer was put at the interface by hand. The potentials have no explicit long-range electrostatics. PET-MAD's energies favour large dipoles more than r²SCAN's do, so it probably exaggerates differences between layers. The slab's free faces can set its gap. The melt's height is fixed by an assumed volume for each oxide, which the added thickness mostly repeats.", "note": "This is one small glass. Its step scatters from glass to glass by 0.6 to 1.2 V, depending on the layer, so only the mean of many is a prediction. A state's shares are as our DFT code divides it among the atoms, and another division would give other shares.", "caution": "Some of these results are doubtful; see the notes after them.", "zero_of_the_shifts": "The blank only adds HfO₂ to HfO₂, which should shift nothing, yet its vacuum step lies 0.26 ± 0.05 V from that of the stack with no layer, for an unknown cause. So the zero of these shifts is unsure by about that much, and those from the blank were mostly more negative than the measured ones. This layer's mean shift is negative from the blank and positive from the stack with no layer, so the calculation doesn't show which way it moves a threshold.", "threshold_shift_of_all_cells_V": {"mean": -0.231, "standard_error": 0.069, "cells": 121, "mean_from_the_stack_with_no_layer": 0.03}, "r2SCAN": {"vacuum_step_hafnia_less_silica_eV": -0.907, "slab_gap_eV": 3.169, "highest_filled_state_shares": {"Si": 0.0, "O": 0.96, "Hf": 0.04, "Dy": 0.0, "Sn": 0.0}, "lowest_empty_state_shares": {"Si": 0.03, "O": 0.58, "Hf": 0.05, "Dy": 0.09, "Sn": 0.26}, "threshold_shift_V": -0.925, "largest_force_left_eV_per_angstrom": 0.117, "dopants": {"Dy": {"effective_coordination_number": 5.19, "oxygen_bond_angstrom": 2.289, "share_of_its_oxygens_on_Si": 0.45, "share_of_its_oxygens_on_Hf": 0.45}, "Sn": {"effective_coordination_number": 5.33, "oxygen_bond_angstrom": 2.039, "share_of_its_oxygens_on_Si": 0.53, "share_of_its_oxygens_on_Hf": 0.42}}, "Si_O_Si_bridges": 40, "oxygens_on_one_Si": 16, "O_O_bonds": 0}, "structure_from_the_learned_potentials": {"cell_angstrom": [10.5, 10.5, 30.0], "elements": "Si O O O O Si O Si O O O O O O O O Si O O O O Si Si O Si Si Si Si O O O O O O O O O Si O O O Si Si O O O Si O Si Si Si Si O O Si O O O O O O O Si Si O O Si Si O Si O O Hf O O O Hf O O Hf O Hf Hf Hf O O O Hf Hf Hf O O O O O O O O O O O Hf O Hf Hf O O O Hf Hf O Hf O Hf O O O O O Hf Hf O O O O O Hf O O O O Hf Hf O Hf O O O O O O O Hf Hf Dy O O O Sn O Sn O O Sn O O O Dy Dy O O O Sn O O Dy", "tags": "1111100110011010000000000111011101111111110010011001101101101011000000012121111111212112121212121221222211211111112122222122211122122111222212221111111111111111111111", "positions_angstrom": [[2.304, 9.66, 14.293], [5.684, 3.205, 10.963], [9.021, 9.526, 13.25], [9.756, 5.889, 11.82], [4.137, 10.388, 10.762], [8.188, 0.898, 7.127], [1.486, 5.811, 5.478], [2.871, 0.558, 11.452], [0.305, 3.51, 11.289], [5.612, 6.841, 7.475], [10.018, 4.666, 8.737], [8.27, 3.147, 10.314], [4.148, 4.584, 17.475], [2.063, 1.444, 8.098], [8.728, 9.441, 10.693], [3.98, 1.221, 6.149], [5.26, 0.381, 6.72], [0.76, 6.857, 7.793], [5.217, 0.581, 8.321], [10.128, 4.132, 6.231], [8.543, 2.496, 7.454], [6.962, 6.324, 8.273], [1.515, 7.2, 6.387], [6.756, 0.891, 6.315], [4.861, 9.972, 9.429], [0.64, 5.115, 11.482], [9.697, 2.458, 10.712], [10.49, 9.587, 15.906], [9.312, 0.175, 6.153], [2.069, 3.292, 14.182], [7.381, 4.772, 12.106], [1.677, 5.412, 12.69], [3.102, 7.544, 6.601], [9.584, 1.292, 11.907], [3.33, 2.098, 11.676], [2.587, 10.334, 12.854], [6.244, 9.351, 9.991], [10.16, 4.42, 17.264], [1.627, 0.27, 10.441], [10.263, 1.674, 9.414], [6.671, 5.342, 9.6], [4.656, 2.921, 12.197], [1.259, 4.335, 6.191], [4.125, 8.691, 8.736], [1.382, 5.677, 10.146], [7.865, 5.227, 7.408], [2.407, 1.551, 6.468], [8.045, 6.384, 13.878], [8.703, 5.253, 12.922], [0.943, 5.465, 8.614], [9.067, 4.085, 7.486], [7.729, 9.18, 9.432], [5.263, 2.257, 13.56], [0.387, 9.993, 8.017], [8.584, 10.437, 11.98], [1.295, 9.163, 16.799], [1.448, 0.438, 5.772], [7.123, 0.554, 12.231], [3.253, 5.282, 15.019], [7.754, 7.709, 8.706], [10.122, 7.964, 18.562], [8.077, 10.421, 8.472], [6.996, 4.14, 10.684], [2.772, 4.641, 13.569], [0.643, 8.482, 5.835], [5.111, 9.277, 6.396], [0.287, 9.986, 6.394], [4.492, 8.036, 7.279], [2.027, 2.975, 5.734], [0.948, 0.635, 9.018], [1.867, 4.512, 7.695], [6.276, 9.406, 14.366], [8.456, 9.732, 22.983], [1.251, 4.763, 16.931], [4.575, 9.726, 24.47], [8.406, 1.073, 18.788], [1.36, 0.852, 20.641], [7.027, 7.577, 16.039], [7.138, 3.526, 17.69], [3.991, 6.248, 19.156], [4.467, 7.139, 16.938], [7.02, 8.082, 20.298], [0.622, 0.971, 24.08], [4.398, 10.486, 19.947], [7.341, 0.984, 22.7], [7.864, 6.244, 20.756], [9.581, 8.255, 15.612], [5.873, 0.978, 24.094], [8.633, 7.314, 17.383], [3.213, 6.216, 22.989], [5.246, 7.701, 19.59], [1.766, 9.718, 24.508], [1.436, 1.868, 16.107], [4.576, 6.22, 24.471], [0.37, 6.311, 20.796], [1.768, 6.216, 24.508], [2.646, 4.294, 19.611], [7.021, 6.232, 24.522], [1.771, 2.717, 24.507], [9.882, 4.389, 18.903], [4.626, 4.476, 22.506], [0.624, 7.969, 24.085], [4.622, 0.974, 22.508], [0.623, 4.469, 24.084], [4.232, 3.135, 19.064], [5.645, 1.635, 19.502], [4.579, 2.728, 24.463], [7.682, 8.842, 18.514], [7.314, 1.04, 20.452], [1.474, 7.796, 20.364], [6.348, 0.809, 16.25], [9.646, 9.868, 18.948], [2.304, 7.207, 18.597], [0.815, 4.45, 20.435], [9.868, 0.983, 22.497], [5.473, 4.634, 19.733], [9.873, 7.977, 22.501], [4.626, 7.968, 22.511], [9.826, 9.732, 24.455], [5.872, 4.478, 24.096], [8.459, 6.232, 22.989], [1.031, 0.63, 18.669], [7.344, 7.98, 22.704], [7.022, 2.73, 24.516], [7.018, 9.73, 24.513], [2.285, 8.077, 14.431], [7.48, 4.564, 19.602], [0.409, 9.567, 20.525], [2.095, 0.969, 22.692], [9.827, 6.227, 24.462], [8.444, 9.783, 20.777], [8.457, 2.733, 22.985], [3.212, 9.72, 22.991], [6.042, 9.882, 20.808], [7.999, 1.848, 16.924], [2.868, 9.653, 20.886], [9.87, 4.48, 22.5], [2.099, 7.967, 22.699], [7.343, 4.485, 22.705], [2.095, 4.468, 22.694], [7.225, 6.116, 18.219], [9.829, 2.728, 24.457], [5.874, 7.976, 24.098], [3.211, 2.72, 22.986], [10.38, 2.313, 14.424], [9.676, 3.048, 16.558], [4.087, 4.372, 12.678], [9.389, 5.662, 16.619], [6.585, 0.912, 14.131], [3.95, 9.994, 18.088], [2.393, 0.442, 17.135], [3.611, 2.134, 17.384], [0.584, 2.588, 20.913], [7.944, 8.261, 14.309], [9.465, 4.101, 13.717], [8.3, 1.663, 14.831], [9.524, 0.027, 16.802], [5.971, 5.548, 16.534], [5.395, 9.206, 16.488], [3.211, 1.702, 20.229], [7.947, 2.908, 20.819], [0.735, 10.288, 14.61], [2.66, 3.512, 16.202], [3.395, 10.218, 15.424], [3.089, 6.531, 20.905], [2.315, 7.01, 16.329]]}, "structure_after_r2SCAN": {"cell_angstrom": [10.5, 10.5, 30.0], "elements": "Si O O O O Si O Si O O O O O O O O Si O O O O Si Si O Si Si Si Si O O O O O O O O O Si O O O Si Si O O O Si O Si Si Si Si O O Si O O O O O O O Si Si O O Si Si O Si O O Hf O O O Hf O O Hf O Hf Hf Hf O O O Hf Hf Hf O O O O O O O O O O O Hf O Hf Hf O O O Hf Hf O Hf O Hf O O O O O Hf Hf O O O O O Hf O O O O Hf Hf O Hf O O O O O O O Hf Hf Dy O O O Sn O Sn O O Sn O O O Dy Dy O O O Sn O O Dy", "tags": "1111100110011010000000000111011101111111110010011001101101101011000000012121111111212112121212121221222211211111112122222122211122122111222212221111111111111111111111", "positions_angstrom": [[2.041, 9.886, 14.254], [5.554, 3.301, 10.878], [8.757, 9.758, 13.292], [9.601, 6.005, 11.665], [4.117, 10.428, 10.75], [8.188, 0.898, 7.127], [1.486, 5.811, 5.478], [2.819, 0.603, 11.394], [0.176, 3.608, 11.316], [5.612, 6.841, 7.475], [10.018, 4.666, 8.737], [8.193, 3.18, 10.245], [3.737, 4.889, 17.443], [2.063, 1.444, 8.098], [8.674, 9.508, 10.722], [3.98, 1.221, 6.149], [5.26, 0.381, 6.72], [0.76, 6.857, 7.793], [5.217, 0.581, 8.321], [10.128, 4.132, 6.231], [8.543, 2.496, 7.454], [6.962, 6.324, 8.273], [1.515, 7.2, 6.387], [6.756, 0.891, 6.315], [4.861, 9.972, 9.429], [0.502, 5.222, 11.453], [9.636, 2.527, 10.671], [10.173, 9.847, 15.816], [9.312, 0.175, 6.153], [1.897, 3.457, 14.126], [7.293, 4.76, 12.092], [1.483, 5.589, 12.682], [3.102, 7.544, 6.601], [9.477, 1.396, 11.877], [3.178, 2.182, 11.48], [2.483, 10.498, 12.832], [6.233, 9.338, 9.991], [9.821, 4.706, 17.156], [1.596, 0.192, 10.409], [10.289, 1.72, 9.421], [6.638, 5.376, 9.588], [4.454, 3.04, 12.053], [1.259, 4.335, 6.191], [4.125, 8.691, 8.736], [1.348, 5.703, 10.144], [7.865, 5.227, 7.408], [2.407, 1.551, 6.468], [7.814, 6.673, 13.598], [8.563, 5.464, 12.835], [0.943, 5.465, 8.614], [9.067, 4.085, 7.486], [7.723, 9.182, 9.437], [5.01, 2.357, 13.415], [0.387, 9.993, 8.017], [8.44, 10.583, 11.939], [0.964, 9.419, 16.727], [1.448, 0.438, 5.772], [6.98, 0.739, 12.092], [3.1, 5.46, 14.937], [7.754, 7.709, 8.706], [9.748, 8.259, 18.482], [8.077, 10.421, 8.472], [6.919, 4.161, 10.654], [2.606, 4.791, 13.502], [0.643, 8.482, 5.835], [5.111, 9.277, 6.396], [0.287, 9.986, 6.394], [4.492, 8.036, 7.279], [2.027, 2.975, 5.734], [0.948, 0.635, 9.018], [1.867, 4.512, 7.695], [5.973, 9.621, 14.229], [8.05, 10.051, 22.906], [0.911, 5.036, 16.778], [4.169, 10.044, 24.392], [7.994, 1.327, 18.684], [0.956, 1.166, 20.571], [6.674, 7.788, 15.909], [6.738, 3.766, 17.601], [3.598, 6.542, 19.129], [4.098, 7.441, 16.828], [6.624, 8.407, 20.253], [0.215, 1.29, 24.003], [4.003, 10.795, 19.885], [6.934, 1.302, 22.623], [7.46, 6.552, 20.652], [9.231, 8.524, 15.57], [5.466, 1.297, 24.016], [8.255, 7.566, 17.312], [2.807, 6.535, 22.912], [4.884, 7.982, 19.502], [1.36, 10.037, 24.43], [1.104, 2.149, 16.081], [4.169, 6.539, 24.394], [-0.014, 6.629, 20.724], [1.361, 6.535, 24.431], [2.258, 4.593, 19.576], [6.614, 6.551, 24.444], [1.364, 3.036, 24.43], [9.549, 4.701, 18.792], [4.219, 4.795, 22.428], [0.217, 8.288, 24.007], [4.215, 1.292, 22.431], [0.216, 4.788, 24.006], [3.842, 3.428, 19.023], [5.245, 1.945, 19.462], [4.172, 3.047, 24.385], [7.3, 9.09, 18.428], [6.925, 1.352, 20.369], [1.071, 8.116, 20.275], [6.078, 1.021, 16.11], [9.266, 10.149, 18.859], [1.932, 7.494, 18.518], [0.423, 4.763, 20.373], [9.462, 1.302, 22.419], [5.086, 4.934, 19.662], [9.466, 8.296, 22.423], [4.219, 8.287, 22.434], [9.419, 10.051, 24.377], [5.466, 4.797, 24.018], [8.052, 6.551, 22.912], [0.672, 0.898, 18.595], [6.937, 8.299, 22.626], [6.615, 3.049, 24.438], [6.612, 10.049, 24.436], [1.996, 8.304, 14.393], [7.076, 4.866, 19.514], [-0.012, 9.881, 20.457], [1.688, 1.288, 22.615], [9.42, 6.546, 24.385], [8.037, 10.092, 20.693], [8.05, 3.052, 22.908], [2.805, 10.038, 22.913], [5.638, 10.195, 20.738], [7.647, 2.134, 16.832], [2.457, 9.962, 20.802], [9.464, 4.799, 22.422], [1.692, 8.286, 22.622], [6.937, 4.804, 22.628], [1.688, 4.787, 22.617], [6.844, 6.347, 18.078], [9.422, 3.047, 24.379], [5.468, 8.295, 24.021], [2.805, 3.039, 22.908], [10.116, 2.554, 14.402], [9.33, 3.321, 16.481], [3.858, 4.482, 12.529], [9.058, 5.956, 16.52], [6.384, 1.091, 13.986], [3.619, 10.28, 18.024], [2.046, 0.706, 17.086], [3.284, 2.408, 17.336], [0.171, 2.898, 20.821], [7.628, 8.463, 14.234], [9.372, 4.437, 13.74], [8.0, 1.99, 14.708], [9.214, 0.322, 16.686], [5.526, 5.822, 16.436], [5.032, 9.486, 16.384], [2.812, 2.009, 20.175], [7.564, 3.216, 20.726], [0.477, 10.53, 14.529], [2.352, 3.77, 16.145], [3.093, 10.469, 15.4], [2.694, 6.855, 20.837], [1.981, 7.232, 16.262]]}, "notes_on_the_results": {"known_limit": "Where our DFT code holds a lanthanide's 4f shell in the core, it uses pslibrary's PAW files with an added f projector. That projector was set by agreement with VASP, so a repeat in VASP isn't wholly independent. "}, "run_times": ["melt and quench of 2 cells with the learned potential PET-MAD, 64 runs (166 atoms): 2,540 to 7,335 s each on 4 vCPUs (AMD EPYC, Intel Xeon).", "r²SCAN relaxation in our DFT code, 127 runs (166 atoms): 110 to 2,167 s each on 16 vCPUs (AMD EPYC, Intel Xeon).", "HSE06 single point in our DFT code, 3 runs (166 atoms): 571 to 743 s each on 16 vCPUs (AMD EPYC)."]}